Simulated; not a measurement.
{"formula": "Ce2PuSb2N2", "space_group": "C2/m", "property": "band gap", "method": {"name": "HSE06, without phonons or spin–orbit coupling", "program": "dft", "known_error": "In our tests HSE06 left no gap in two magnets that are measured to have one of about 1 eV or more."}, "notes": ["The calculation keeps the crystal's symmetry, so it could miss a gap that needs orbitals or charges to order, or atoms to pair.", "The remaining notes are on the crystal's structure and ground state.", "r²SCAN leaves the 4f electron of trivalent Ce at the Fermi level, which can make an insulator a metal. A partly filled 4f shell has several states in r²SCAN, and a calculation can end in one that is up to 0.1 eV per atom above the lowest.", "A partly filled 5f shell has several states in r²SCAN, and a calculation can end in one that is up to 0.1 eV per atom above the lowest, with another gap and another ranking of the magnetic orders.", "r²SCAN puts the filled 5f levels of plutonium too high and the empty ones too low, so the real gap may be much wider than r²SCAN's.", "r²SCAN can choose the wrong magnetic order, or give one to a crystal that really has none."], "caution": "Some of these results are doubtful; see the notes after them.", "structure": {"cell": {"a": 12.482, "b": 4.068, "c": 7.3, "beta": 119.51}, "sites": [["Ce", "4i", 0.2035, 0, 0.7718], ["Pu", "2a", 0, 0, 0], ["Sb", "4i", 0.4427, 0, 0.6464], ["N", "4i", 0.1998, 0, 0.0794]], "relaxed_in": "r²SCAN", "starting_structure": "a calculated one from the Alexandria database"}, "values": {"band_gap_eV": 0.0}, "ground_state": {"method": "r²SCAN", "program": "dft", "energy_above_hull_meV_per_atom": 16, "band_gap_eV": 0.22, "band_gap_with_spin_orbit_eV": 0.17, "magnetic_order": "antiferromagnetic"}, "notes_on_the_results": {"notes": ["HSE06 closes the semilocal gap, though in our runs on magnetic salts it nearly always widened so narrow a gap, so its electrons may have settled in another state.", "The valence and conduction bands overlap, by at least 0.44 eV.", "HSE06's state is the lower of two that were found with the d or f orbitals filled differently, by 5 meV per atom.", "The remaining notes are on the crystal's structure and ground state.", "The ground state's moments on plutonium are the spins alone, without the orbital moments that spin–orbit coupling brings. The real moments on plutonium, and their order, may be quite different, or they may vanish."]}, "run_times": {"this_property": ["HSE06 single point with band energies, 3 runs (14 atoms, 25 k-points, bands at 10 k-points, spin-polarised): 21 to 60 min each on 16 vCPUs (Intel Xeon), summing to 1.7 h.", "PBEsol+U single point, 3 runs (14 atoms, 12 k-points, spin-polarised): 13 s to 2.5 min each on 4 vCPUs (Intel Xeon), summing to 3.1 min.", "PBEsol+U search for the lowest filling of the orbitals (14 atoms, 12 k-points, spin-polarised, light settings): 3.9 min on 4 vCPUs (Intel Xeon).", "HSE06 single point with band energies, with its SCF unconverged, 2 runs (14 atoms, 25 k-points, bands at 10 k-points, spin-polarised): 2.1 to 5.1 min each on 16 vCPUs (Intel Xeon).", "Together these used 30 vCPU-hours."]}}